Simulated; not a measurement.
{"formula": "AlTaO4", "space_group": "Cmmm", "property": "orbital make-up of the electronic states", "method": {"name": "r²SCAN, with Löwdin's projections of the states", "program": "our DFT code", "known_error": "In our tests on 61 crystals, our DFT code and VASP agreed within 0.05 eV on a centre and 1 point on a share nine times in ten, but another choice of orbitals often changes a share by 10 to 60% of itself, and typically moves a centre by 0.1 eV, or by 0.3 for an early metal's d and 0.7 for a metal's p."}, "notes": ["Our DFT code projects the states on free atoms' orbitals, made orthogonal by Löwdin's method, and our own script averages over energy, so counts and shares are approximate.", "A shell's centre is the mean energy of the middle 80% of its filled states, over all its element's atoms, and its marks are the means around their 10% and 90% points. Its count includes its share of the bonds, so a formally empty shell has one too.", "What a shell has below the lowest energy that is counted, as in the 2s bands of N, O and F, is left out, so its count can be short.", "Energies are from the valence-band top, and states are counted down to −12 eV. A shell may have gaps between its marks, so its centre is a mean and needn't be a level. Weight in a distant band can pull a mark far out, and the centre too.", "The shares of the highest filled and the lowest empty state are means over any states that are degenerate with them. Those within 0.3 eV can differ, since a flatter band nearby can outweigh that state.", "The rest of the states lies in shells that aren't named, such as most elements' outer s, or in no orbital, as between the atoms. Most metals' empty p shells aren't projected on, so their neighbours' counts and shares take in part of that weight.", "These states are calculated without spin–orbit coupling, which would split Ta 5d.", "The remaining notes are on the crystal's structure and ground state.", "The gap in r²SCAN is typically 20 to 30% too narrow, by our tests."], "structure": {"cell": {"a": 6.38, "b": 6.497, "c": 2.987}, "sites": [["Al", "2a", 0, 0, 0], ["Ta", "2c", 0.5, 0, 0.5], ["O", "4h", 0.1917, 0, 0.5], ["O", "4i", 0, 0.2987, 0]], "relaxed_in": "r²SCAN", "starting_structure": "a calculated one from the Alexandria database"}, "values": {"filled_shells": {"Al 3p": {"electrons_per_atom": 0.6, "centre_eV": -4.3, "lower_mark_eV": -6.1, "upper_mark_eV": -2.0}, "Ta 5d": {"electrons_per_atom": 2.3, "centre_eV": -4.54, "lower_mark_eV": -6.4, "upper_mark_eV": -2.2}, "O 2p": {"electrons_per_atom": 5.0, "centre_eV": -3.07, "lower_mark_eV": -5.8, "upper_mark_eV": -0.9}}, "shares_within_0.3_eV_of_the_valence_band_top_percent": {"O 2p": 99, "the rest": 1}, "shares_within_0.3_eV_of_the_conduction_band_bottom_percent": {"Ta 5d": 75, "O 2p": 16, "Al 3p": 1, "the rest": 8}, "shares_of_the_highest_filled_state_percent": {"O 2p": 99}, "shares_of_the_lowest_empty_state_percent": {"Ta 5d": 77, "O 2p": 13, "the rest": 10}}, "ground_state": {"method": "r²SCAN", "program": "our DFT code", "energy_above_hull_meV_per_atom": 57, "magnetic_order": "none"}, "notes_on_the_results": {"notes": ["The remaining notes are on the crystal's structure and ground state.", "The crystal lies 57 meV per atom above another structure of this formula, a measured one (COD 9004254) in space group Pbcn."]}, "run_times": {"this_property": ["Our DFT code, r²SCAN single point with density of states (6 atoms, 324 k-points, 2,736-point k-mesh for the density of states): 19 s on 4 vCPUs (AMD EPYC)."]}}